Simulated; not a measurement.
{"formula": "TlAs3O8", "space_group": "P-3", "property": "Bader charges", "method": {"name": "r²SCAN, with Bader's analysis of the density", "program": "our DFT code", "known_error": "In our tests on over 100 crystals, our DFT code's and VASP's mean charges of an element differed by 0.01 e in the median, and by about 0.3 e at most, in perchlorates, where our DFT code's match a calculation with all the electrons."}, "notes": ["Sites are numbered by element in the order of the structure's list, and are given only where an element's atoms differ by 0.05 e or more.", "A Bader charge is not an oxidation state: in a salt it's usually smaller, and in an alloy it also counts how the atoms share the space.", "Our own script averages the atoms' charges, and gives any maximum of the density on a bond between two like atoms of a non-metal or metalloid to those atoms.", "The values leave out spin–orbit coupling.", "The remaining notes are on the crystal's structure and ground state.", "The gap in r²SCAN is typically 20 to 30% too narrow, by our tests."], "structure": {"cell": {"a": 4.787, "c": 8.855}, "sites": [["Tl", "1a", 0, 0, 0], ["As", "1b", 0, 0, 0.5], ["As", "2d", "1/3", "2/3", 0.3103], ["O", "2d", "1/3", "2/3", 0.1261], ["O", "6g", 0.0155, 0.3145, 0.3782]], "relaxed_in": "r²SCAN", "starting_structure": "a calculated one from the Alexandria database"}, "values": {"mean_charges_e": {"Tl": 0.86, "As": 2.89, "O": -1.19}, "charges_of_unlike_sites_e": {"As1": 2.99, "As2": 2.84}, "mean_basin_volumes_Å3": {"Tl": 31.8, "As": 7.1, "O": 14.8}}, "ground_state": {"method": "r²SCAN", "program": "our DFT code", "energy_above_hull_meV_per_atom": 13, "magnetic_order": "none"}, "notes_on_the_results": {"notes": ["The basins leave out 2% of the cell, where the density is under 0.001 electrons per bohr³."]}, "run_times": {"this_property": ["Our DFT code, r²SCAN single point with Bader charges (12 atoms, 243 k-points): 24 s on 4 vCPUs (Intel Xeon)."]}}